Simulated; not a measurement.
{"material": "amorphous B₃₈Al₃₂Si₃₀ oxide", "family": "silicate glasses and oxynitrides", "design": {"base": "Al", "second": "Si", "second_percent": 30, "third": "B", "third_percent": 38, "fourth": null, "fourth_percent": 0, "nitrogen": 0}, "nominal_atomic_percent": {"Al": 12.08, "B": 14.34, "O": 62.26, "Si": 11.32}, "method": "One cell of this glass, which learned potentials quenched from the melt and DFT then relaxed. One cell's values scatter about the glass's. Springs kept the hot anions from pairing. So fast a quench leaves more disorder than a real glass has, and the composition may really crystallise or unmix. VASP then calculated the cells in r²SCAN+rVV10 at one k-point, without spin. A cell counts as relaxed if no force is over 0.15 eV/Å. A learned potential proposes how the ions follow a strain or a field, and directions in which it slides are pinned. That can leave one cell's modulus a fifth too high. The moduli are Voigt's averages, an upper bound. Neighbours are counted within 1.32 times the cation's usual distance to its three nearest anions, and their means are over the cations. The mean bond length averages each kind of bond's median. The formation energy is from the elements' crystals and molecules, whose runs had their own cutoff and k-meshes, with no correction. The electrons' responses are plain r²SCAN's. The spectrum is of independent electrons on a finer mesh, with the empty bands raised by HSE06's shift. Tauc's line is fitted where α is 30,000 to 200,000 per cm, and no gap is given where it ends well below the cells' lowest transitions. The index is at 633 nm, from ε∞ in a finite field, with that spectrum's dispersion.", "check_against_measurements": {"summary": "Against measurements on dense films and bulk glasses of oxides and oxynitrides, this method's mean error, and its root-mean-square error in a change, were: density 1% low and 5% (45 cases); Young's modulus 18% low and 21% (29 cases); index 1% high and 3% (34 cases); dielectric constant κ 3% low and 37% (76 cases); Tauc gap 13% low and 23% (31 cases, and 1 with no value). Over amorphous materials of all sorts, they were 1% high and 2% for 50 bond lengths, and 1% high and 13% for 53 coordination numbers. No formation energy or thermal conductivity was compared.", "properties": {"density": {"bar": "met", "least_change_taken_as_resolved": "12%"}, "Young's modulus": {"bar": "missed, with an error in a change of 21% (23% among films), against a bar of 11% and 64% for predicting no change", "least_change_taken_as_resolved": "26%"}, "refractive index": {"bar": "missed, with an error in a change of 4.1% among films, against a bar of 3.5% and 19% for predicting no change", "least_change_taken_as_resolved": "7%"}, "dielectric constant κ": {"bar": "missed, with an error in a change of 37% (45% among films), against a bar of 15% and 90% for predicting no change", "least_change_taken_as_resolved": "57%"}, "Tauc gap": {"bar": "missed, with an error in a change of 23%, against a bar of 9% and 39% for predicting no change", "least_change_taken_as_resolved": "26%"}, "mean bond length": {"bar": "missed, with an error in a change of 2.7% among films, against a bar of 2% and 22% for predicting no change", "least_change_taken_as_resolved": "4%"}, "mean coordination number": {"bar": "missed, with an error in a change of 13% (15% among films), against a bar of 10% and 69% for predicting no change", "least_change_taken_as_resolved": "17%"}}}, "atoms_in_the_cell": {"Al": 12, "B": 14, "O": 61, "Si": 11}, "density_g_per_cm3": 2.162, "youngs_modulus_gpa": 47.244, "mean_coordination": 3.595, "mean_bond_length_angstrom": 1.592, "formation_energy_ev_per_atom": -2.821, "static_dielectric_constant": 4.316, "refractive_index": 1.489, "tauc_gap_ev": 6.954, "bulk_modulus_gpa": 34.684, "shear_modulus_gpa": 18.556, "electronic_dielectric_constant": 2.193, "hse06_gap_between_levels_at_gamma_ev": 6.147, "failures": [], "structure_from_the_learned_potential": {"cubic_cell_side_angstrom": 11.066, "positions_angstrom": {"Al": [[8.833, 3.665, 6.79], [9.181, 9.202, 7.485], [4.597, 2.402, 3.581], [8.728, 6.639, 0.852], [3.422, 3.92, 6.218], [5.724, 2.489, 6.651], [8.668, 10.588, 2.476], [6.518, 7.765, 7.732], [8.216, 6.689, 5.727], [8.692, 0.295, 9.04], [1.905, 9.987, 0.665], [7.952, 0.813, 5.986]], "B": [[6.964, 8.772, 3.804], [0.459, 0.924, 10.096], [4.603, 3.105, 8.925], [6.58, 2.08, 10.235], [2.545, 1.948, 9.361], [10.449, 0.744, 4.441], [9.852, 2.606, 9.467], [9.706, 7.046, 3.393], [2.137, 2.858, 2.061], [0.62, 3.315, 6.175], [1.1, 6.921, 3.189], [2.75, 10.685, 8.293], [5.521, 7.279, 5.348], [4.64, 9.558, 0.12]], "O": [[2.256, 7.932, 6.722], [10.764, 8.923, 6.936], [4.53, 10.187, 5.619], [8.683, 6.784, 2.526], [5.837, 9.865, 10.476], [5.529, 0.901, 7.288], [6.753, 0.236, 4.933], [7.553, 1.242, 9.814], [10.046, 7.632, 10.926], [2.938, 5.509, 5.889], [5.768, 6.738, 6.554], [7.485, 0.706, 2.215], [10.245, 1.163, 9.433], [1.842, 3.106, 6.416], [8.59, 10.897, 7.346], [5.812, 9.39, 3.433], [10.235, 0.255, 3.1], [4.831, 8.186, 0.507], [7.507, 2.48, 6.469], [8.514, 3.052, 1.838], [3.459, 2.928, 9.641], [10.572, 4.669, 1.622], [5.868, 2.782, 9.266], [1.691, 5.975, 2.394], [8.224, 7.795, 7.158], [9.988, 3.086, 10.705], [4.29, 7.479, 4.851], [4.511, 0.674, 3.492], [1.31, 1.985, 9.919], [0.921, 5.845, 10.853], [9.286, 10.062, 0.92], [6.218, 7.293, 9.354], [9.578, 6.933, 4.718], [0.706, 10.903, 10.782], [0.757, 0.873, 4.536], [0.762, 7.611, 8.904], [6.281, 9.443, 7.481], [3.565, 10.309, 0.238], [6.121, 2.914, 2.963], [3.089, 2.976, 2.977], [1.726, 7.346, 4.307], [9.396, 3.149, 8.368], [4.542, 3.575, 7.614], [9.499, 1.059, 5.26], [7.706, 8.065, 0.209], [8.437, 5.131, 0.157], [1.961, 3.783, 1.058], [10.474, 3.551, 5.977], [1.517, 8.356, 0.299], [6.781, 7.611, 4.67], [1.183, 1.84, 2.064], [1.602, 10.305, 2.349], [8.184, 9.24, 3.504], [8.135, 5.135, 6.388], [2.885, 0.972, 8.477], [1.548, 10.065, 8.235], [10.929, 7.375, 2.815], [9.025, 9.592, 9.376], [4.627, 2.978, 5.295], [6.345, 2.365, 0.456], [3.876, 9.97, 8.111]], "Si": [[0.902, 0.514, 2.916], [1.101, 8.601, 7.636], [7.095, 2.226, 1.911], [1.039, 5.074, 1.216], [9.082, 8.989, 10.884], [0.668, 7.383, 10.488], [5.373, 10.702, 4.313], [2.812, 7.045, 5.461], [6.146, 8.247, 10.605], [5.086, 10.435, 7.128], [9.334, 3.967, 0.825]]}}, "structure_relaxed_by_dft": {"cubic_cell_side_angstrom": 11.056, "positions_angstrom": {"Al": [[8.768, 3.709, 6.903], [9.176, 9.219, 7.431], [4.567, 2.366, 3.62], [8.707, 6.634, 0.813], [3.431, 3.932, 6.231], [5.707, 2.474, 6.66], [8.7, 10.58, 2.445], [6.543, 7.78, 7.734], [8.243, 6.694, 5.683], [8.629, 0.29, 8.997], [1.857, 9.966, 0.598], [7.999, 0.864, 5.941]], "B": [[7.01, 8.772, 3.797], [0.402, 0.947, 10.04], [4.581, 3.124, 8.93], [6.576, 2.094, 10.257], [2.515, 1.932, 9.357], [10.474, 0.791, 4.375], [9.741, 2.607, 9.553], [9.716, 7.053, 3.348], [2.177, 2.843, 2.016], [0.619, 3.323, 6.336], [1.12, 6.939, 3.121], [2.783, 10.59, 8.37], [5.506, 7.315, 5.318], [4.604, 9.547, 0.109]], "O": [[2.258, 7.915, 6.667], [10.763, 8.95, 6.883], [4.637, 10.07, 5.675], [8.68, 6.8, 2.486], [5.82, 9.857, 10.472], [5.449, 0.914, 7.319], [6.756, 0.282, 4.951], [7.484, 1.201, 9.801], [10.01, 7.608, 10.858], [2.939, 5.499, 5.819], [5.688, 6.846, 6.563], [7.514, 0.71, 2.207], [10.161, 1.177, 9.394], [1.856, 3.123, 6.509], [8.624, 10.923, 7.288], [5.86, 9.405, 3.43], [10.256, 0.284, 3.03], [4.797, 8.163, 0.497], [7.496, 2.485, 6.51], [8.505, 3.115, 1.996], [3.401, 2.949, 9.588], [10.619, 4.627, 1.671], [5.828, 2.802, 9.32], [1.729, 6.009, 2.315], [8.231, 7.799, 7.105], [9.922, 2.961, 10.833], [4.29, 7.462, 4.757], [4.456, 0.636, 3.583], [1.232, 2.017, 9.807], [0.87, 5.804, 10.801], [9.28, 10.036, 0.888], [6.226, 7.277, 9.344], [9.603, 6.918, 4.677], [0.676, 10.931, 10.741], [0.798, 0.88, 4.472], [0.7, 7.523, 8.805], [6.371, 9.489, 7.607], [3.525, 10.294, 0.21], [6.099, 2.858, 3.02], [3.109, 2.983, 2.951], [1.721, 7.352, 4.255], [9.238, 3.255, 8.528], [4.565, 3.61, 7.616], [9.512, 1.126, 5.175], [7.688, 8.059, 0.193], [8.478, 5.093, 0.178], [1.988, 3.775, 1.016], [10.452, 3.538, 6.196], [1.483, 8.348, 0.169], [6.801, 7.609, 4.662], [1.268, 1.785, 1.987], [1.572, 10.227, 2.298], [8.233, 9.252, 3.511], [8.093, 5.158, 6.381], [2.929, 0.869, 8.626], [1.576, 9.972, 8.277], [10.93, 7.382, 2.745], [8.989, 9.58, 9.322], [4.601, 2.953, 5.316], [6.426, 2.428, 0.492], [3.91, 9.882, 8.141]], "Si": [[0.929, 0.483, 2.856], [1.095, 8.562, 7.586], [7.116, 2.239, 1.969], [1.061, 5.062, 1.183], [9.062, 8.979, 10.832], [0.627, 7.339, 10.398], [5.393, 10.677, 4.356], [2.818, 7.042, 5.395], [6.122, 8.236, 10.595], [5.127, 10.406, 7.195], [9.342, 3.946, 0.922]]}}, "run_times": ["melt and quench on the learned potential PET-MAD-S 1.6 (with VASP's single points, to correct its pressure), 6 runs (98 to 101 atoms): 7,372 to 8,475 s each on 4 vCPUs (AMD EPYC).", "r²SCAN+rVV10 relaxation in VASP, 6 runs (98 to 101 atoms): 328 to 678 s each on 16 vCPUs (AMD EPYC).", "r²SCAN response to a field in VASP, 4 runs (98 atoms): 996 to 1,457 s each on 16 vCPUs (AMD EPYC).", "r²SCAN response to a field in VASP (again, by damped steps, as the Born charges had missed their sum rule), 3 runs (98 atoms): 1,335 to 1,752 s each on 16 vCPUs (AMD EPYC).", "r²SCAN+rVV10 force constants in VASP, 4 runs (98 atoms): 463 to 591 s each on 16 vCPUs (AMD EPYC).", "r²SCAN+rVV10 elastic constants in VASP, 6 runs (98 to 101 atoms): 718 to 1,307 s each on 16 vCPUs (AMD EPYC, Intel Xeon).", "HSE06 levels in VASP, 4 runs (98 atoms): 105 to 244 s each on 16 vCPUs (AMD EPYC, Intel Xeon).", "r²SCAN optical spectrum in VASP, 4 runs (98 atoms): 514 to 914 s each on 16 vCPUs (AMD EPYC)."]}